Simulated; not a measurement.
{"formula": "Ni5GaTe2", "space_group": "I4/mmm", "property": "one free layer's structure and bands, and the energy to peel it off the crystal", "method": {"name": "r²SCAN+rVV10", "program": "dft", "known_error": "Layers with moments or a Hubbard U are all but untested against measurement, and in our tests of r²SCAN+rVV10 on others its exfoliation energies lay within the wide scatter of measurements for three crystals and 35% under the one measurement for a fourth, and of gapless layers only graphene has been compared, whose work function it put 0.3 eV too low."}, "notes": ["The layer's values leave out spin–orbit coupling.", "The free layer keeps the order of spins that it has within the crystal, and no other was tried.", "r²SCAN can give a metal moments that the real one lacks, so the layer's may be false, and so may the bands that it has with them.", "The shortest contact between the crystal's layers is Te–Te.", "The layer was relaxed with about 14 Å of vacuum between its images, keeping its symmetry, and wasn't tested for distortions or unstable vibrations. Its cell is converged to about 0.3% by its stress, with any steps made between relaxations in fixed cells.", "The space group and the ground state are the bulk crystal's, as are the sizes of the errors in the later notes, though their warnings about the method hold for the layer too."], "caution": "The crystal's structure or ground state is in some doubt; see the notes after the results.", "values": {"exfoliation_energy_meV_per_Å2": 26.7, "exfoliation_energy_meV_per_atom": 44, "layer_band_gap_eV": 0.0, "layer_states_at_fermi_level_per_eV_per_atom": 0.35, "layer_work_function_eV": 4.42, "layer_magnetic_order": "antiferromagnetic", "layer_thickness_between_outermost_nuclei_Å": 6.83, "layer_strain_when_freed_percent": -1.2, "layer_spacing_in_the_crystal_Å": 9.72, "shortest_contact_between_layers_Å": 3.96}, "structure": {"free_layer": {"layer_group_in_its_standard_setting": "p4/mmm", "cell": {"a": 3.601, "b": 3.601, "gamma": 90.0}, "columns": ["element", "x", "y", "height_Å", "moment_within_its_sphere_μB"], "atoms": [["Ni", 0.0, 0.5, -1.712, -0.16], ["Ni", 0.5, 0.0, -1.712, -0.16], ["Ni", 0.0, 0.0, 0.0, 0.0], ["Ni", 0.0, 0.5, 1.712, 0.16], ["Ni", 0.5, 0.0, 1.712, 0.16], ["Ga", 0.5, 0.5, 0.0, 0.0], ["Te", 0.0, 0.0, -3.417, 0.0], ["Te", 0.0, 0.0, 3.417, 0.0]], "relaxed_in": "r²SCAN+rVV10"}, "bulk_crystal": {"cell": {"a": 3.644, "c": 19.439}, "sites": [["Ni", "2a", 0, 0, 0], ["Ni", "8g", 0, 0.5, 0.086], ["Ga", "2b", 0, 0, 0.5], ["Te", "4e", 0, 0, 0.1725]], "relaxed_in": "r²SCAN+rVV10", "starting_structure": "a guess, made by putting other elements into another crystal's structure, and relaxing or resizing it with learned potentials"}}, "ground_state": {"method": "r²SCAN+rVV10", "program": "dft", "energy_above_hull_meV_per_atom": 0, "magnetic_order": "antiferromagnetic", "kind_of_order_is_decided_in_this_method": false}, "notes_on_the_results": {"notes": ["The remaining notes are on the crystal's structure and ground state.", "The magnetic order is undecided, since the lowest states are too close to rank with confidence. Only some starts reach its moments, and DFT often gives such a metal moments that the real one lacks, so this one's may not be real."]}, "run_times": {"this_property": ["r²SCAN+rVV10 single point, 2 runs (8 atoms, 1,575 k-points, spin-polarised): 68 to 97 s each on 16 vCPUs (AMD EPYC).", "r²SCAN+rVV10 single point, 2 runs (8 atoms, 225 k-points, spin-polarised, cell with vacuum): 38 to 40 s each on 4 vCPUs (AMD EPYC).", "r²SCAN+rVV10 relaxation in a fixed cell, 6 runs (8 atoms, 225 k-points, spin-polarised, cell with vacuum): from 15 s (4 steps) to 22 s (5 steps) on 16 vCPUs, summing to 1.8 min.", "r²SCAN+rVV10 single point with band energies (8 atoms, 225 k-points, bands at 100 k-points, spin-polarised, cell with vacuum): 25 s on 16 vCPUs (AMD EPYC).", "Together these used 84 vCPU-minutes."]}}